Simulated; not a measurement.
{"formula": "V2CTe2", "space_group": "R-3m", "property": "band gap", "method": {"name": "HSE06, without phonons or spin–orbit coupling, but for the values that name the coupling", "program": "dft", "known_error": "In our tests HSE06 closed several narrow gaps, of up to 0.3 eV, and an optical one of 0.75 eV. A zero can also be false where the real crystal has a lower symmetry."}, "notes": ["The calculation keeps the crystal's symmetry, so it could miss a gap that needs orbitals or charges to order, or atoms to pair."], "structure": {"cell": {"a": 3.247, "c": 29.212}, "sites": [["V", "6c", 0, 0, 0.3672], ["C", "3a", 0, 0, 0], ["Te", "6c", 0, 0, 0.2327]], "relaxed_in": "r²SCAN+rVV10", "starting_structure": "a guess, made by putting other elements into a structure that a learned potential had relaxed, and scaling its cell"}, "values": {"band_gap_eV": 0.0, "band_gap_with_spin_orbit_eV": 0.0}, "ground_state": {"method": "r²SCAN+rVV10", "program": "dft", "energy_above_hull_meV_per_atom": 156, "band_gap_eV": 0.0, "band_gap_with_spin_orbit_eV": 0.0, "magnetic_order": "none"}, "notes_on_the_results": {"notes": ["When HSE06 is made self-consistent with spin–orbit coupling, there is still no gap."]}, "run_times": {"this_property": ["HSE06 single point with band energies (5 atoms, 169 k-points, bands at 10 k-points): 13 s on 16 vCPUs (AMD EPYC).", "HSE06 single point (5 atoms, 169 k-points): 7 s on 16 vCPUs (AMD EPYC).", "r²SCAN+SOC single point with band energies (5 atoms, 432 k-points, with a search for the band edges over many further k-points): 9 s on 16 vCPUs (AMD EPYC).", "HSE06+SOC single point with band energies (5 atoms, 169 k-points, bands at 4 k-points): 57 s on 16 vCPUs (AMD EPYC).", "r²SCAN single point, 2 runs (5 atoms): 3 s (98 k-points) and 9 s (1,024 k-points) on 4 vCPUs (AMD EPYC).", "r²SCAN single point with band energies (5 atoms, 675 k-points, bands at 276 k-points): 25 s on 4 vCPUs (Intel Xeon).", "Together these used 25 vCPU-minutes."]}}